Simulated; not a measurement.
{"formula": "Na2PbPuI8", "space_group": "P2/m", "property": "altermagnetism and spin splitting", "method": {"name": "r²SCAN+U (U = 1 eV on Pu)", "program": "dft", "known_error": "Its classing of a given order agreed with a second analysis for all 137 antiferromagnets in our tests, so it is as sure as the calculated order and structure."}, "notes": ["The values leave out spin–orbit coupling.", "The remaining notes are on the crystal's structure and ground state.", "The moments on plutonium are the spins alone, without the orbital moment, which opposes the spin and is usually as large or larger. The real moments on plutonium, and their order, may be quite different, or they may vanish. With five 5f electrons plutonium's real moment is about 1 μB at most, and with six it is zero, so a larger spin here doesn't mean a larger real moment.", "The ground state's band edges weren't searched for again with spin–orbit coupling, so its gap with that may be too wide. The ground state's two gaps alone don't show whether spin–orbit coupling has inverted the bands.", "Without spin–orbit coupling, the gap in r²SCAN+U of a compound of Pb, Bi or Po can be far wider than the real one, as it is in PbTe and Bi₂Te₃.", "With spin–orbit coupling a gap in r²SCAN+U is usually too narrow, unless the bands are inverted, so it needn't be nearer the real one than the gap without.", "r²SCAN+U can choose the wrong magnetic order, or give one to a crystal that really has none."], "values": {"is_altermagnet": false, "largest_spin_moment_within_a_sphere_μB": 4.45}, "structure": {"cell": {"a": 7.33, "b": 9.273, "c": 7.589, "beta": 92.85}, "sites": [["Na", "2i", 0, 0.243, 0], ["Pb", "1g", 0.5, 0, 0.5], ["Pu", "1h", 0.5, 0.5, 0.5], ["I", "2m", 0.2466, 0, 0.1522], ["I", "2n", 0.2495, 0.5, 0.1729], ["I", "4o", 0.262, 0.2683, 0.6511]], "relaxed_in": "r²SCAN+U (U = 1 eV on Pu)", "starting_structure": "a calculated one from the Alexandria database"}, "ground_state": {"method": "r²SCAN+U", "program": "dft", "energy_above_hull_meV_per_atom": 73, "magnetic_order": "antiferromagnetic"}, "notes_on_the_results": {"notes": ["In the calculated order, spins are parallel out to 7.33 Å, and opposed in all of the Pu–Pu pairs at 7.59 Å and in all at 9.27 Å. The real crystal's pattern can be another.", "It isn't an altermagnet, since a translation takes one spin's atoms to the other's, which makes the two spins' bands the same at every k-point. None of the orders that were searched is one."]}}